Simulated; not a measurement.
{"formula": "SbI3", "space_group": "R-3", "property": "point defect", "of": {"defect": "Al on Sb's site"}, "method": {"name": "r²SCAN+rVV10 supercell at one k-point, searched from several starting structures in PBEsol, corrected for its size, and set against HSE06's band edges", "program": "VASP 6.6.1, with our DFT code for the band edges and the permittivity, and pydefect 0.10.1 for the correction"}, "notes": ["Charges from 0 to −2 were calculated, in a supercell of 48 atoms whose images lie 13.3 Å apart. There, at one mean-value k-point, away from Γ, VASP relaxed nine defect structures with PBEsol, and then, with r²SCAN+rVV10, the best at each charge that the defect held. A relaxation stops, often at its first step in the second functional, once it is predicted to gain under 4 meV more in the first or 8 meV in the second, and that gain is counted. One that runs out of steps may have up to 50 meV left. The size correction (after Kumagai and Oba) uses a static permittivity of 7 to 22 by axis.", "The remaining notes are on the crystal's structure and ground state.", "The gap of a halide in r²SCAN+rVV10 is typically 25 to 35% too narrow, by our tests.", "With spin–orbit coupling a gap in r²SCAN+rVV10 is usually too narrow, so it needn't be nearer the real one than the gap without."], "caution": "Some of these results are doubtful; see the notes after them.", "values": {"host_band_gap_eV": 2.61, "stable_charges": [0, -1, -2], "further_charges_may_be_stable": true, "transition_levels": [{"charges": "0/-1", "above_valence_band_eV": 2.33, "below_conduction_band_eV": 0.28}, {"charges": "-1/-2", "above_valence_band_eV": 2.48, "below_conduction_band_eV": 0.13}], "formation_energy_with_fermi_level_at_valence_band_top_eV": {"0": 0.28, "-1": 2.61, "-2": 5.09}, "formation_energy_with_fermi_level_in_mid_gap_eV": 0.28, "growth_for_these_energies": {"chemical_potentials_from_elements_at_0_K_eV": {"Al": -1.47, "Sb": 0.0}, "in_equilibrium_with": ["elemental Sb", "solid AlI₃ from the Materials Project"]}, "unpaired_electrons": {"0": 0, "-1": 1, "-2": 0}, "capture_of_a_carrier": {"charge_before": -1, "captures": "hole", "zero_phonon_line_eV": 2.33, "relaxation_energy_eV": 0.54, "mean_phonon_energy_meV": 14, "huang_rhys_factor": 39.7, "classical_barrier_to_nonradiative_capture_eV": 1.49, "emission_peak_if_radiative_eV": 1.79, "emission_width_at_300_K_eV": 0.4}}, "structure": {"cell": {"a": 7.424, "c": 20.703}, "sites": [["Sb", "6c", 0, 0, 0.1683], ["I", "18f", 0.0058, 0.3366, 0.919]], "relaxed_in": "r²SCAN+rVV10", "starting_structure": "a measured one from the Crystallography Open Database"}, "ground_state": {"method": "r²SCAN+rVV10", "program": "our DFT code", "energy_above_hull_meV_per_atom": 0, "magnetic_order": "none"}, "notes_on_the_results": {"notes": ["Aligned by the mean electrostatic potential, HSE06's valence-band top lies 0.23 eV below r²SCAN+rVV10's, and its conduction-band bottom 0.14 eV above r²SCAN+rVV10's, whose gap is 2.25 eV with the supercell's settings. These values leave out spin–orbit coupling, which narrows the ground state's gap by 0.41 eV. Unless it is said below, a deep level stays put while those edges move, so its depth changes by that edge's shift.", "At a charge of −2, it has 6 I at 3.00 to 3.06 Å, where Sb had 6 I at 3.00 to 3.07 Å. At a charge of −1, with one unpaired electron and 41% of the atoms' spin on one Al, it has 6 I at 2.87 to 2.94 Å, where Sb had 6 I at 3.00 to 3.07 Å. At a charge of 0, it has 6 I at 2.74 to 2.82 Å, where Sb had 6 I at 3.00 to 3.07 Å.", "By these energies the crystal can't form from I₂ at 1000 K and 1 bar (−1.06 eV for I), so the growth that needs the least of that gas is taken, whether or not it is the best.", "At a charge of −1 the defect can capture a hole from the valence-band top, which frees 2.33 eV. The atoms then move, by 4.8 amu^½ Å in mass-weighted distance, and give 0.54 eV to phonons, so the emission peaks at 1.79 eV. Of that relaxation, 0.12 eV is the correction for the cell's size, mostly for the ions' polarisation beyond it. The motion and its forces are only those within the cell. By the forces that set off that motion, the phonons' mean energy is 14 meV, and so the Huang–Rhys factor is 40. That makes the band 0.20 eV wide at half its height in the cold, and 0.40 eV at 300 K. The two states' parabolas cross 1.5 eV up, which is the classical barrier to capture without light. Any error in HSE06's gap passes into these energies. Stiff modes rule the phonons' mean energy, so the Huang–Rhys factor is a lower bound. In our tests in GaN, this method's emission peaks were 0.15 to 0.9 eV too low.", "No run was made at a positive charge, since the search stops where PBEsol shows no level of the defect's own for more holes, so such a state isn't ruled out. That near the conduction-band bottom, and at so high a charge, (−1/−2) may not lie in the gap at all, given the error of the correction for the cell's size. Not every starting structure settled in the search for a distortion that traps a hole at a charge of −2, so a lower state at a charge of −1 may have been missed.", "These further numbers aren't settled. At a charge of −1 the search for a trapped hole found one that is bound by 2.38 eV, but its level reached the gap's other edge, where this method can't follow it. The distortion that traps the hole costs 0.22 eV, so that its light would peak at 0.01 eV.", "With the Fermi level less than 0.07 eV below the conduction-band bottom its energy is below zero, so it would form until it had pushed the Fermi level back.", "The level (−1/−2) lies inside r²SCAN's own conduction band, and would leave the gap if it moved with that edge to HSE06's. By this method, the last electron at a charge of −1 and −2 is bound hardly more deeply, if at all, than one that traps itself in the perfect crystal, which gains 0.41 eV with its self-interaction avoided. So it may belong or pass to the host, and those charges may not be stable. The charge −1 is stable by only 0.07 eV, which is within this method's error, so it may not be stable at all. Only the nearest neighbours are listed, so longer bonds may be left out. HSE06 often makes so wide a gap too narrow, by a few tenths of an eV or, in the widest, by over 2 eV, so levels may lie further from one edge or both than is given, and one just inside the true gap may be missed. The edges' error also passes into the formation energies of charged states, and of those with a shallow or localised carrier."], "on_the_method": {"known_error": "This sort of defect wasn't checked systematically, but donors' levels deeper than 0.1 eV were 0.4 eV from measured ones on average, and anion vacancies' 0.6 eV; formation energies were 0.5 eV off for Schottky and Frenkel pairs, nearly all in halides, and a like calculation of neutral oxygen vacancies was 0.8 eV off."}}, "run_times": {"this_property": ["Our DFT code, r²SCAN single point, 2 runs (8 atoms): 9 s (3×3×3 k-mesh) and 13 s (5×5×5 k-mesh) on 4 vCPUs (AMD EPYC).", "Our DFT code, r²SCAN single point with band energies, 3 runs (8 atoms, 3×3×3 k-mesh): from 11 s (bands at 15 k-points) to 17 s (bands at 51 k-points) on 4 vCPUs (AMD EPYC), summing to 43 s.", "Our DFT code, HSE06 single point with band energies (8 atoms, 3×3×3 k-mesh, bands at 6 k-points): 50 s on 16 vCPUs (AMD EPYC).", "Our DFT code, r²SCAN single point with band energies (8 atoms, 4×4×4 k-mesh, bands at 4 k-points): 12 s on 4 vCPUs (AMD EPYC).", "Our DFT code, r²SCAN DFPT Γ-point phonons, permittivity and Born charges with their ground state (8 atoms, 4×4×4 k-mesh, further k-points of its own for the field's response): 23 s on 16 vCPUs (AMD EPYC).", "pydefect, finite-size charge corrections, 16 runs: 2 to 4 s each on 4 vCPUs (Intel Xeon), summing to 38 s.", "Its runs, timed or not, include those on the perfect crystal, and any on an element, but not those behind its hull of competing phases."]}}